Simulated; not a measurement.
{"formula": "SrNiIn5", "space_group": "P4/mmm", "property": "electric field gradients and quadrupole couplings", "method": {"name": "r²SCAN", "program": "our DFT code", "known_error": "In our tests on 74 crystals, 83 quadrupole couplings of various elements lay typically 10% from the measured ones, and within 25% four times in five, though small ones can be far off."}, "notes": ["The gradients are for atoms at rest. Vzz is the tensor's principal value of largest size. A coupling is the size of eQVzz/h, for the isotope's tabulated quadrupole moment Q (Stone, IAEA, INDC(NDS)-0833, 2021). A site's number counts its element's sites in the structure's order.", "Spin–orbit coupling is left out, which can move the gradients at and beside In. In our tests it moved some heavy elements' by next to nothing, and Bi's in Bi₂Se₃ by over half.", "The gradient at Ni is less sure than the known error says. In our repeats of gradients over 0.3 × 10²¹ V/m² that passed our other checks, our DFT code's and VASP's sizes differed by over a quarter at 17 of 48 sites of Ni and 12 of 44 of Ir, against 4% of all others."], "caution": "Some of these results are doubtful; see the notes after them.", "values": {"sites": {"Sr": {"Vzz_1e21_V_per_m2": 1.51, "asymmetry": 0.0, "isotope": "87Sr", "quadrupole_coupling_size_MHz": 11.2, "highest_NQR_line_MHz": 1.86}, "Ni": {"Vzz_1e21_V_per_m2": -1.06, "asymmetry": 0.0, "isotope": "61Ni", "quadrupole_coupling_size_MHz": 4.16, "highest_NQR_line_MHz": 2.08}, "In1": {"Vzz_1e21_V_per_m2": 6.22, "asymmetry": 0.0, "Vzz_axis": "along c", "isotope": "115In", "quadrupole_coupling_size_MHz": 116, "highest_NQR_line_MHz": 19.3}, "In2": {"Vzz_1e21_V_per_m2": 16.2, "asymmetry": 0.24, "Vzz_axis": "at right angles to c", "isotope": "115In", "quadrupole_coupling_size_MHz": 302, "highest_NQR_line_MHz": 50.1}}}, "structure": {"cell": {"a": 4.676, "c": 7.666}, "sites": [["Sr", "1a", 0, 0, 0], ["Ni", "1b", 0, 0, 0.5], ["In", "1c", 0.5, 0.5, 0], ["In", "4i", 0, 0.5, 0.3109]], "relaxed_in": "r²SCAN", "starting_structure": "a calculated one from the Alexandria database"}, "ground_state": {"method": "r²SCAN", "program": "our DFT code", "energy_above_hull_meV_per_atom": 63, "magnetic_order": "none"}, "notes_on_the_results": {"notes": ["By Löwdin's projections, In1's p orbital along the axis of Vzz holds 0.59 electrons, and the two across it 0.67 each on average; In2's p orbital along the axis of Vzz holds 0.50 electrons, and the two across it 0.73 each on average. These counts move charge from anions to cations, so they compare only between sites with like neighbours, and to about 0.03 electron. In our tests such counts followed large changes of a gradient, but not always those of about 10%.", "At Sr and Ni, a coarser mesh of k-points may change the gradient by up to a quarter, or by 0.04 × 10²¹ V/m² where it is small."]}, "run_times": {"this_property": ["Our DFT code, r²SCAN single point with electric field gradients (7 atoms, 2,268 k-points): 15 s on 16 vCPUs (AMD EPYC).", "Our DFT code, r²SCAN single point with electric field gradients (7 atoms, 1,210 k-points): 27 s on 4 vCPUs (AMD EPYC).", "Our DFT code, r²SCAN single point (7 atoms, 512 k-points): 21 s on 4 vCPUs (AMD EPYC).", "Together these used 7.2 vCPU-minutes."]}}